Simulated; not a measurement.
{"formula": "Ca4In2O", "space_group": "I4_1/amd", "property": "vacancy", "of": {"defect": "O vacancy", "charge": 0}, "method": {"name": "r²SCAN supercell, relaxed in a fixed cell", "program": "dft", "known_error": "In 25 pure metals the vacancy's energy was 0.3 eV from the measured one on average and up to 1.1 eV off, and O's in twelve oxides 0.8 eV and up to 1.9; no alloy or metallic compound was checked, and of magnetic compounds only two oxides, whose O vacancies were 0.3 and 0.9 eV too high."}, "notes": ["It is in a supercell of 56 atoms that repeats every 9.8 Å.", "Its cell was run without spin, so no moment was looked for.", "In the compound the chemical potential of O is at most its element's, and wherever it is lower, the vacancy costs less by as much."], "caution": "The crystal's structure or ground state is in some doubt; see the notes after the results.", "values": {"formation_energy_with_its_atom_put_in_its_element_eV": 6.82, "the_same_with_no_atom_moved_eV": 7.02, "element_as": "O₂ molecules", "change_of_net_moment_muB": null}, "structure": {"origin_choice": 2, "cell": {"a": 4.921, "c": 27.595}, "sites": [["Ca", "8e", 0, 0.25, 0.1254], ["Ca", "8e", 0, 0.25, 0.7902], ["In", "8e", 0, 0.25, 0.2881], ["O", "4a", 0, 0.75, 0.125]], "relaxed_in": "r²SCAN", "starting_structure": "a calculated one, made by putting other elements into a structure from the Materials Project or the Crystallography Open Database and relaxing it with the learned potential PET-OMat"}, "ground_state": {"method": "r²SCAN", "program": "dft", "energy_above_hull_meV_per_atom": 24, "magnetic_order": "none"}, "notes_on_the_results": {"notes": ["Relaxing moves the nearest atoms: 6 Ca by 0.09 Å outwards.", "A learned potential (PET-OMat) gave DFT its first guess, and found no other low minimum by pushing the atoms around this vacancy.", "The remaining notes are on the crystal's structure and ground state.", "The ground state's bands, in r²SCAN, touch or overlap only slightly, and that functional can close a real gap."]}, "run_times": {"this_property": ["The learned potential PET-OMat, relaxations of a supercell with a vacancy (55 atoms, 1 defect position): 24 s on 16 vCPUs (AMD EPYC).", "r²SCAN relaxation in a fixed cell, 2 runs (12 k-points, 4 steps): 34 s (56 atoms) and 36 s (55 atoms) on 16 vCPUs (AMD EPYC).", "r²SCAN single point, 3 runs: from 22 s (55 atoms, 12 k-points) to 3.0 min (55 atoms, 147 k-points) on 16 vCPUs (AMD EPYC), summing to 3.8 min.", "r²SCAN single point (14 atoms, 48 k-points): 12 s on 4 vCPUs (AMD EPYC).", "Together these used 86 vCPU-minutes.", "Its runs, timed or not, include those on the perfect crystal, but not any shared ones behind its element's energy."]}}